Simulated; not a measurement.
{"formula": "Y8AuSe4S3", "space_group": "R-3m", "property": "optical response and colour of a metal", "method": {"name": "r²SCAN", "program": "dft", "known_error": "In our tests on 21 metals, its reflectance near 633 nm missed the measured one by 4 percentage points in the median, but by 19 to 28 in copper, TiN and AuAl₂, and in an earlier test by 38 in VN."}, "notes": ["The spectrum is that of independent particles, without local fields or spin–orbit coupling. The free electrons' damping isn't calculated, but taken as 0.1 eV. The transitions between bands are smeared by 0.1 eV, and their lifetimes, which would smooth peaks and dips, are left out.", "A reflectance is a flat surface's at normal incidence, and the colour is that of its mirror reflection in daylight. They and ε are means over polarisations. The film is free-standing and has that mean ε, and the sunlight is AM1.5G. The sphere is far smaller than the wavelength, and a value for a range is a mean over photon energy.", "The lowest plasmon is taken as the first energy at which ε₁ rises through zero with an ε₂ under 2, or under 5 if that zero is sharp. The strongest peak of energy loss can lie far higher. Over 8 eV ε₁ often grazes zero, so the plasmon can be many eV wide, and another zero could have counted. Its energy hasn't been tested against measurement."], "values": {"unscreened_plasma_energy_of_free_electrons_eV": 2.99, "least_unscreened_plasma_energy_over_polarisations_eV": 2.65, "polarisation_of_plasmon_and_onset": "across c", "lowest_plasmon_eV": 16.49, "interband_onset_eV": null, "reflectance_percent": {"450 nm": 32, "550 nm": 42, "633 nm": 48, "650 nm": 49}, "permittivity_at_633_nm": {"ε1": -2.9, "ε2": 7.9}, "interband_ε2": {"0.5 eV": 42, "0.75 eV": 35, "1 eV": 25, "1.25 eV": 18, "1.5 eV": 12, "2 eV": 7.6, "3 eV": 3.7, "5 eV": 5.4}, "plasmonic_quality_−ε1/ε2_at_633_nm": 0.37, "colour_CIELAB": {"L*": 71, "a*": 2, "b*": 11, "C*": 12}, "sunlight_absorbed_by_an_opaque_piece_percent": 48, "daylight_through_a_10_nm_film_percent": 52, "width_of_hyperbolic_range_eV": 0.0, "absorption_of_a_small_sphere_in_water_um2_per_um3": {"400 to 700 nm": 36, "700 to 1350 nm": 9.6}, "mean_interband_ε2_from_800_to_2500_nm": 26}, "structure": {"cell": {"a": 8.045, "c": 19.926}, "sites": [["Y", "6c", 0, 0, 0.2571], ["Y", "18h", 0.1654, 0.8346, 0.5881], ["Au", "3a", 0, 0, 0], ["Se", "3b", 0, 0, 0.5], ["Se", "9d", 0.5, 0, 0.5], ["S", "9e", 0.5, 0, 0]], "relaxed_in": "r²SCAN", "starting_structure": "a calculated one from the Alexandria database"}, "ground_state": {"method": "r²SCAN", "program": "dft", "energy_above_hull_meV_per_atom": 14, "magnetic_order": "none"}, "notes_on_the_results": {"notes": ["The free electrons' plasma energy is 2.99 eV (3.2 across c and 2.6 along c). The plasmon is given for light polarised across c, where the crystal conducts best. That polarisation's ε₁ first rises through zero at 2.99 eV, but with an ε₂ of 3.7 that is too damped to count as a plasmon. With such a loss a zero counts only if its width is under a fifth of its energy, and this one's width is more than that energy. The lowest zero that is sharp, or has little loss, is the plasmon at 16.49 eV.", "For light polarised across c, the ε₂ of the transitions between bands is already over 1 at 0.3 eV, the lowest energy that is looked at, so no onset is given. A clear window, in which it stays under 1 just above the plasmon, is looked for only where the plasmon lies under 5 eV.", "At 633 nm, depending on the polarisation, it reflects 50% across c and 44% along c, a contrast of 6 points.", "Between 0.5 and 5 eV, a small sphere of it in water absorbs with its most prominent peak at 3.00 eV, where its cross-section for each volume is 46 μm² per μm³ and ε is −0.23 + 3.9i for the polarisation that absorbs most. The sphere's plasmon needs ε₁ near −3.5 and a small ε₂.", "From 7.64 eV to 7.71 eV, ε₁ is negative for one polarisation and positive for another, and that is the widest of several such stretches. But to count as hyperbolic it has to be larger in size than ε₂ in both, and no such range is 0.05 eV wide. Within that stretch it comes nearest at 7.68 eV, where ε is 0.08 + 6.8i across c and −0.08 + 6.8i along c."]}, "run_times": {"this_property": ["r²SCAN single point with independent-particle optics (16 atoms, 6×6×6 k-mesh, 240 bands, k·p interpolation between the k-points): 3.0 min on 4 vCPUs (AMD EPYC)."]}}